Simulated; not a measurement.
{"formula": "Hf4CoCu", "space_group": "P4/mmm", "property": "plasma frequency and Fermi velocity", "method": {"name": "r²SCAN", "program": "The DFT code and BoltzTraP2 26.3.1", "known_error": "In our tests on 28 metals, its plasma frequencies missed the measured ones by 13% in the median and were mostly too high, most of all in the magnets Fe and FeSn, at 1.7 and 2.6 times the measured."}, "notes": ["BoltzTraP2 interpolated the bands from 180 irreducible k-points. The sums over the Fermi surface are at 300 K, without spin–orbit coupling. The plasma frequency is Drude's, unscreened. All electrons are taken to have one mean free path λ, which isn't calculated. Correlations that make electrons heavier are left out.", "These are the figures of the magnetic order that is given, and can change much with that order.", "The remaining notes are on the crystal's structure and ground state.", "r²SCAN puts the magnetic metals Cr, Fe and Co too low in energy beside many of their compounds, so one that has been made can seem unstable, most of all where that element is among its competing phases.", "r²SCAN can give a metal moments that are too large, or that the real one lacks, and can choose the wrong order."], "values": {"plasma_frequency_eV": 3.73, "rms_fermi_velocity_1e5_m_per_s": 3.8, "resistivity_times_mean_free_path_1e-16_ohm_m2": 15.4, "lowest_plasma_frequency_eV": 2.95, "highest_plasma_frequency_eV": 4.07, "resistivity_times_mean_free_path_along_best_axis_1e-16_ohm_m2": 12.7, "resistivity_times_mean_free_path_along_worst_axis_1e-16_ohm_m2": 26.9, "spin_polarisation_of_current_percent": 6}, "structure": {"cell": {"a": 3.164, "c": 10.918}, "sites": [["Hf", "2g", 0, 0, 0.3409], ["Hf", "2h", 0.5, 0.5, 0.1483], ["Co", "1a", 0, 0, 0], ["Cu", "1d", 0.5, 0.5, 0.5]], "relaxed_in": "r²SCAN", "starting_structure": "a calculated one from the Alexandria database"}, "ground_state": {"method": "r²SCAN", "program": "dft", "energy_above_hull_meV_per_atom": 27, "magnetic_order": "ferromagnetic"}, "notes_on_the_results": {"notes": ["The plasma frequency is 4.07 eV in the ab plane and 2.95 along c, with a root mean square of 3.73.", "The resistivity times λ is 12.7 × 10⁻¹⁶ Ω m² in the ab plane and 26.9 along c, with a harmonic mean of 15.4.", "The mean plasma frequency is 2.72 eV for the majority spin and 2.56 eV for the minority spin, which add in squares. In these sums the two spins have 0.23 and 0.44 states per eV and atom, with root-mean-square velocities of 4.75 and 3.21 × 10⁵ m/s. With one relaxation time, the current's spin polarisation is 6%, in favour of the majority spin."]}, "run_times": {"this_property": ["r²SCAN single point with band energies, 3 runs (6 atoms, 968 k-points, spin-polarised): from 16 s (bands at 84 k-points) to 27 s (bands at 320 k-points) on 16 vCPUs (AMD EPYC), summing to 67 s.", "BoltzTraP2, band interpolation and Boltzmann transport, 2 runs (6 atoms, 11 bands): 8 s (180 irreducible k-points) and 10 s (84 irreducible k-points) on 4 vCPUs (AMD EPYC).", "Together these used 19 vCPU-minutes."]}}